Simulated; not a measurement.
{"formula": "Fe3PtN", "space_group": "Pm-3m", "property": "surface energy and work function", "of": {"face": "(1 1 1)", "termination": "half a plane of N, with Fe3Pt at 1.11 Å beneath it as cut"}, "method": {"name": "r²SCAN on a slab", "program": "dft", "known_error": "In our r²SCAN tests on four faces of Fe and Ni, work functions were 0.25 to 1.0 eV too low, and Fe's mean surface energy matched measurement; other magnets' are untested."}, "notes": ["The slab was started in the crystal's magnetic order, and no other was tried at the face.", "The surface stress is rough: in our test on one face of a metal, it went from 0.8 to 1.9 N/m with the mesh and the thickness.", "The moments are sizes, for each element's outermost atoms, however deep those lie. Each is within a sphere whose radius is about 0.4 of its atom's shortest bond, so a change in that bond at the face changes the value by that alone.", "The cut leaves half of one plane on each side, and a face that ends in a whole plane can have very different values.", "The cut breaks 23.4 Fe–Fe (2.72 Å), 23.4 Fe–Pt (2.72 Å) and 11.7 Fe–N (1.92 Å) bonds per nm², for the two new faces together.", "The slab is bare and stoichiometric. A learned potential (PET-OMat) chose its cut and starting positions, from which r²SCAN relaxed it. A reconstruction may have been missed, and no other thickness was tried.", "The values leave out spin–orbit coupling.", "The remaining notes are on the crystal's structure and ground state.", "r²SCAN can give a metal moments that are too large, or that the real one lacks, and can choose the wrong order."], "structure": {"cell": {"a": 3.847}, "sites": [["Fe", "3c", 0, 0.5, 0.5], ["Pt", "1a", 0, 0, 0], ["N", "1b", 0.5, 0.5, 0.5]], "relaxed_in": "r²SCAN", "starting_structure": "a calculated one from the Materials Project", "slab": {"atoms": 50, "thickness_A": 11.1, "surface_cell": {"a": 5.44, "b": 9.42, "gamma": 90.0}}}, "values": {"surface_energy_J_per_m2": 1.99, "work_function_eV": 5.3, "tensile_surface_stress_averaged_over_directions_N_per_m": 2.3, "outer_atoms_move_out_from_slab_middle_A": {"N": -0.02}, "moment_within_spheres_of_topmost_atoms_μB": {"Fe": {"least": 2.66, "greatest": 3}, "Pt": 0.46}, "their_moment_within_spheres_in_the_crystal_μB": {"Fe": 2.66, "Pt": 0.43}}, "ground_state": {"method": "r²SCAN", "program": "dft", "energy_above_hull_meV_per_atom": 0, "magnetic_order": "ferromagnetic"}, "notes_on_the_results": {"notes": ["Another cut of this face gives 2.0 J/m², as the mean of its two sides."]}, "run_times": {"this_property": ["The learned potential PET-OMat, first guess at the structure, which DFT may not use (5 atoms): 7 s on 4 vCPUs (Intel Xeon).", "The learned potential PET-OMat, screening and relaxations of candidate slabs, 3 runs (at most 96 atoms): from 32 s (1 face) to 2.1 min (7 faces) on 16 vCPUs, summing to 3.2 min.", "r²SCAN relaxation in a fixed cell, 5 runs (spin-polarised, cell with vacuum): from 33 s (15 atoms, 100 k-points, 5 steps) to 2.5 min (50 atoms, 28 k-points, 6 steps) on 16 vCPUs (AMD EPYC), summing to 6.4 min.", "r²SCAN single point, 7 runs (spin-polarised): from 23 s (15 atoms, 225 k-points, cell with vacuum) to 2.9 min (50 atoms, 60 k-points, cell with vacuum) on 16 vCPUs (AMD EPYC), summing to 8.8 min.", "r²SCAN single point, 3 runs (5 atoms, spin-polarised): from 24 s (3,825 k-points) to 75 s (3,600 k-points) on 4 vCPUs, summing to 2.2 min.", "Together these used 5.1 vCPU-hours.", "These runs were for 5 cuts of its faces together."]}}